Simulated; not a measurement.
{"material": "amorphous SiO₂/largely crystalline HfO₂ with an oxide layer of 50% Nb and 50% Tb", "family": "dipole layers between amorphous silica and largely crystalline hafnia", "design": {"dopant": "Nb", "codopant": "Tb", "share": 50}, "added_cations_1e14_per_cm2": {"Nb": 3.63, "Tb": 3.63}, "method": "Learned potentials made this structure. NEP89 quenched the two films, and PET-MAD relaxed them, and then, with every mass set to 25 u, melted the middle of the stack at 5000 K, held it at 3200 K for 4.5 ps, cooled it to 1400 K in 9 ps and then to 100 K, and relaxed it. r²SCAN in our DFT code at 500 eV (PAW, Γ point, dipole correction) then relaxed it for up to 12 steps, towards 0.12 eV/Å. Atoms tagged 0 stayed where the potentials put them, and those tagged 2 moved as one body. The undoped stacks' and crystalline oxides' values were calculated beforehand in our DFT code, with the same PAW files. A threshold shift is the vacuum step of a blank, which is the same stack with a layer of HfO₂, less this stack's. The learned potential is poor for open 4f shells, so it melted Y in place of Tb, and only the DFT relaxation tells the two apart. There Tb is trivalent, with its 4f electrons held in the core, so their levels are left out of the gap.", "check_against_measurements": "This method missed its check: for six elements, differences between mean shifts were 0.32 V off, where 0.25 was allowed and predicting no change gives 0.44. That supports a large change's direction, and not its size. The other quantities are unchecked. No measured shift was compared for Nb. No measured shift was compared for Tb.", "limits": "There is no silicon channel, gate metal or fixed charge, and the layer was put at the interface by hand. The potentials have no explicit long-range electrostatics. PET-MAD's energies favour large dipoles more than r²SCAN's do, so it probably exaggerates differences between layers. The slab's free faces can set its gap. The melt's height is fixed by an assumed volume for each oxide, which the added thickness mostly repeats.", "note": "This is one small glass. Its step scatters from glass to glass by 0.6 to 1.2 V, depending on the layer, so only the mean of many is a prediction. A state's shares are as our DFT code divides it among the atoms, and another division would give other shares.", "caution": "Some of these results are doubtful; see the notes after them.", "zero_of_the_shifts": "The blank only adds HfO₂ to HfO₂, which should shift nothing, yet its vacuum step lies 0.26 ± 0.05 V from that of the stack with no layer, for an unknown cause. So the zero of these shifts is unsure by about that much, and those from the blank were mostly more negative than the measured ones. This layer's mean shift is negative from the blank and positive from the stack with no layer, so the calculation doesn't show which way it moves a threshold.", "threshold_shift_of_all_cells_V": {"mean": -0.138, "standard_error": 0.072, "cells": 128, "mean_from_the_stack_with_no_layer": 0.127}, "r2SCAN": {"vacuum_step_hafnia_less_silica_eV": -1.846, "slab_gap_eV": 3.108, "highest_filled_state_shares": {"Si": 0.02, "O": 0.95, "Hf": 0.01, "Tb": 0.01, "Nb": 0.0}, "lowest_empty_state_shares": {"Si": 0.0, "O": 0.34, "Hf": 0.07, "Tb": 0.0, "Nb": 0.59}, "threshold_shift_V": 0.23, "largest_force_left_eV_per_angstrom": 0.05, "dopants": {"Nb": {"effective_coordination_number": 4.52, "oxygen_bond_angstrom": 1.904, "share_of_its_oxygens_on_Si": 0.05, "share_of_its_oxygens_on_Hf": 0.74}, "Tb": {"effective_coordination_number": 5.36, "oxygen_bond_angstrom": 2.282, "share_of_its_oxygens_on_Si": 0.25, "share_of_its_oxygens_on_Hf": 0.5}}, "Si_O_Si_bridges": 45, "oxygens_on_one_Si": 6, "O_O_bonds": 0}, "structure_from_the_learned_potentials": {"cell_angstrom": [10.5, 10.5, 29.0], "elements": "Si O Si O O O O O O Si O O O O Si Si O Si O Si O O O O Si O Si Si O O Si O O Si Si Si O O O Si O Si O O O Si Si Si Si O O O O O O O O O O O Si Si O O Si O O Si O O O O Hf O O O O O O O O O O O Hf Hf Hf O Hf O O O O O Hf Hf O O Hf O Hf O O O Hf O O O O Hf Hf O O Hf O O O O Hf Hf O O Hf Hf O O Hf O O Hf O O O Hf Hf O O O Hf O Hf O Hf O O O O O O O O O O Tb O O Tb Nb Nb Nb O O Nb Tb O O Tb O", "tags": "111010101100101011100001100001100000100110101101111001101110001000011100111121222112111212221112212122221211222122212111211211122111122112212222111111111111111111111111", "positions_angstrom": [[3.575, 9.704, 11.252], [0.044, 0.943, 10.178], [2.288, 7.673, 12.979], [9.895, 1.526, 6.0], [6.236, 2.345, 11.914], [2.95, 8.216, 5.277], [0.845, 2.19, 12.353], [3.954, 6.67, 8.702], [8.725, 1.677, 11.842], [10.227, 1.08, 11.798], [7.539, 0.433, 5.231], [5.524, 9.154, 5.202], [1.321, 7.386, 11.678], [8.316, 4.594, 7.643], [6.336, 9.507, 10.629], [4.426, 3.384, 8.525], [5.26, 4.491, 12.904], [7.249, 4.362, 8.821], [2.11, 2.499, 10.11], [0.412, 2.685, 6.542], [1.203, 8.597, 7.189], [1.874, 0.763, 8.167], [1.94, 2.366, 6.126], [7.388, 5.628, 9.835], [8.333, 5.693, 11.164], [10.326, 4.081, 5.978], [7.068, 9.426, 5.673], [8.041, 10.284, 8.272], [0.317, 2.795, 8.171], [5.742, 8.299, 9.712], [2.285, 1.998, 11.642], [9.375, 7.399, 7.223], [2.1, 6.208, 6.772], [9.219, 7.242, 5.605], [4.06, 9.236, 5.932], [2.875, 1.327, 6.977], [0.433, 8.146, 19.636], [3.12, 4.274, 8.197], [8.546, 5.795, 5.28], [7.686, 2.757, 11.304], [3.574, 8.561, 12.39], [1.636, 7.568, 5.999], [6.985, 9.174, 12.056], [5.764, 4.244, 8.172], [7.608, 3.028, 9.709], [4.932, 3.318, 11.793], [8.265, 1.59, 6.108], [4.312, 8.214, 8.931], [0.586, 6.837, 10.376], [4.63, 3.352, 10.185], [7.517, 10.228, 9.781], [0.289, 7.352, 5.072], [3.415, 0.221, 5.933], [9.878, 5.828, 10.743], [5.029, 10.406, 10.99], [9.588, 9.929, 7.936], [8.078, 4.219, 11.912], [3.456, 2.84, 12.408], [10.386, 10.278, 12.665], [7.849, 1.303, 7.687], [10.303, 8.498, 7.986], [2.657, 5.803, 8.246], [1.534, 5.989, 9.377], [7.112, 9.356, 7.305], [8.732, 4.411, 6.099], [4.313, 8.902, 7.483], [8.168, 8.371, 5.071], [1.027, 1.73, 9.164], [5.718, 0.151, 14.404], [10.478, 8.084, 9.528], [4.19, 2.051, 7.623], [7.878, 3.098, 5.606], [0.03, 9.727, 14.624], [2.229, 5.711, 18.238], [0.636, 3.068, 19.927], [7.647, 8.236, 20.091], [0.617, 4.119, 23.928], [9.637, 7.937, 15.252], [4.118, 4.12, 23.928], [0.618, 9.368, 23.928], [9.37, 1.71, 21.919], [2.746, 8.669, 18.764], [4.166, 0.55, 20.165], [7.618, 9.367, 23.928], [7.534, 9.629, 18.644], [4.113, 4.617, 18.134], [6.019, 6.927, 19.854], [4.119, 9.368, 23.928], [2.178, 6.965, 19.777], [5.869, 9.685, 22.108], [5.866, 1.712, 21.919], [9.369, 9.685, 22.108], [2.481, 3.158, 18.026], [4.167, 3.173, 20.002], [0.63, 4.305, 18.292], [2.367, 8.218, 23.499], [4.115, 6.928, 23.866], [7.62, 5.73, 20.336], [9.369, 2.968, 23.501], [0.705, 3.93, 16.181], [4.119, 5.553, 22.398], [7.62, 4.118, 23.929], [7.621, 6.926, 23.869], [4.12, 1.678, 23.875], [9.28, 6.842, 19.745], [2.368, 4.437, 22.11], [0.605, 0.534, 20.263], [7.673, 2.875, 16.283], [9.369, 4.432, 22.106], [5.869, 2.968, 23.502], [9.369, 8.217, 23.5], [7.587, 0.599, 20.267], [0.618, 6.926, 23.872], [4.12, 0.306, 22.403], [2.362, 6.964, 21.915], [4.09, 6.108, 20.135], [0.619, 1.677, 23.874], [8.467, 10.168, 14.45], [7.492, 4.261, 17.806], [0.729, 9.799, 18.527], [2.37, 1.715, 21.92], [5.982, 0.595, 18.267], [9.389, 1.782, 19.695], [2.368, 2.97, 23.503], [7.765, 5.698, 16.196], [0.581, 5.72, 20.252], [2.437, 2.094, 19.861], [5.87, 4.435, 22.11], [5.869, 6.961, 21.916], [5.907, 2.041, 19.744], [0.101, 1.435, 15.089], [9.774, 2.708, 17.826], [5.619, 3.132, 17.904], [7.62, 0.303, 22.401], [0.618, 5.555, 22.399], [9.047, 3.998, 14.332], [2.306, 0.658, 18.435], [7.618, 1.676, 23.87], [0.62, 0.305, 22.402], [6.002, 5.629, 18.32], [7.621, 5.552, 22.399], [9.372, 6.96, 21.917], [5.868, 8.218, 23.498], [2.37, 9.689, 22.111], [2.756, 6.287, 13.6], [5.441, 8.61, 18.821], [9.318, 5.277, 18.358], [1.544, 8.648, 14.022], [4.253, 5.015, 16.27], [9.326, 0.107, 18.453], [6.827, 7.595, 14.638], [4.007, 0.041, 16.726], [7.686, 3.048, 19.516], [3.457, 4.478, 14.401], [7.896, 6.632, 12.358], [7.165, 9.196, 16.67], [7.256, 5.328, 13.889], [4.131, 9.984, 18.464], [9.643, 2.949, 15.664], [8.147, 7.586, 16.213], [3.76, 2.405, 15.335], [3.197, 8.98, 9.839], [6.925, 9.399, 13.932], [5.618, 1.555, 16.094], [0.883, 9.974, 16.542], [2.612, 0.421, 11.655], [2.121, 1.538, 16.352], [8.854, 7.898, 17.991]]}, "structure_after_r2SCAN": {"cell_angstrom": [10.5, 10.5, 29.0], "elements": "Si O Si O O O O O O Si O O O O Si Si O Si O Si O O O O Si O Si Si O O Si O O Si Si Si O O O Si O Si O O O Si Si Si Si O O O O O O O O O O O Si Si O O Si O O Si O O O O Hf O O O O O O O O O O O Hf Hf Hf O Hf O O O O O Hf Hf O O Hf O Hf O O O Hf O O O O Hf Hf O O Hf O O O O Hf Hf O O Hf Hf O O Hf O O Hf O O O Hf Hf O O O Hf O Hf O Hf O O O O O O O O O O Tb O O Tb Nb Nb Nb O O Nb Tb O O Tb O", "tags": "111010101100101011100001100001100000100110101101111001101110001000011100111121222112111212221112212122221211222122212111211211122111122112212222111111111111111111111111", "positions_angstrom": [[3.54, 9.623, 11.269], [0.008, 0.893, 10.158], [2.202, 7.617, 12.986], [9.895, 1.526, 6.0], [6.203, 2.305, 11.896], [2.95, 8.216, 5.277], [0.788, 2.041, 12.387], [3.954, 6.67, 8.702], [8.68, 1.644, 11.806], [10.149, 0.974, 11.777], [7.539, 0.433, 5.231], [5.524, 9.154, 5.202], [1.284, 7.355, 11.658], [8.316, 4.594, 7.643], [6.309, 9.49, 10.603], [4.426, 3.384, 8.525], [5.13, 4.409, 12.885], [7.246, 4.36, 8.812], [2.05, 2.46, 10.146], [0.412, 2.685, 6.542], [1.203, 8.597, 7.189], [1.874, 0.763, 8.167], [1.94, 2.366, 6.126], [7.375, 5.62, 9.832], [8.325, 5.667, 11.156], [10.326, 4.081, 5.978], [7.068, 9.426, 5.673], [8.041, 10.284, 8.272], [0.317, 2.795, 8.171], [5.74, 8.289, 9.676], [2.216, 1.881, 11.646], [9.375, 7.399, 7.223], [2.1, 6.208, 6.772], [9.219, 7.242, 5.605], [4.06, 9.236, 5.932], [2.875, 1.327, 6.977], [0.042, 7.869, 19.548], [3.12, 4.274, 8.197], [8.546, 5.795, 5.28], [7.648, 2.726, 11.273], [3.511, 8.503, 12.434], [1.636, 7.568, 5.999], [6.936, 9.069, 12.012], [5.764, 4.244, 8.172], [7.572, 3.01, 9.685], [4.867, 3.229, 11.772], [8.265, 1.59, 6.108], [4.305, 8.206, 8.918], [0.559, 6.808, 10.353], [4.595, 3.316, 10.176], [7.485, 10.243, 9.778], [0.289, 7.352, 5.072], [3.415, 0.221, 5.933], [9.868, 5.783, 10.734], [4.986, 10.352, 11.012], [9.588, 9.929, 7.936], [8.041, 4.185, 11.878], [3.418, 2.692, 12.389], [10.185, 10.139, 12.616], [7.849, 1.303, 7.687], [10.303, 8.498, 7.986], [2.657, 5.803, 8.246], [1.524, 5.973, 9.368], [7.112, 9.356, 7.305], [8.732, 4.411, 6.099], [4.313, 8.902, 7.483], [8.168, 8.371, 5.071], [0.995, 1.705, 9.16], [5.443, -0.024, 14.288], [10.455, 8.065, 9.524], [4.19, 2.051, 7.623], [7.878, 3.098, 5.606], [-0.239, 9.503, 14.57], [1.83, 5.456, 18.197], [0.257, 2.798, 19.902], [7.261, 7.971, 20.046], [0.223, 3.838, 23.872], [9.336, 7.711, 15.206], [3.724, 3.839, 23.872], [0.224, 9.088, 23.873], [8.976, 1.429, 21.863], [2.366, 8.416, 18.732], [3.777, 0.267, 20.111], [7.224, 9.087, 23.872], [7.149, 9.373, 18.603], [3.728, 4.386, 18.11], [5.629, 6.677, 19.802], [3.726, 9.087, 23.872], [1.782, 6.708, 19.722], [5.475, 9.405, 22.053], [5.473, 1.432, 21.863], [8.976, 9.404, 22.052], [2.127, 2.915, 18.016], [3.798, 2.896, 19.986], [0.259, 4.036, 18.268], [1.974, 7.937, 23.443], [3.721, 6.647, 23.81], [7.226, 5.46, 20.279], [8.975, 2.688, 23.445], [0.377, 3.641, 16.171], [3.725, 5.272, 22.342], [7.227, 3.838, 23.873], [7.227, 6.646, 23.813], [3.726, 1.398, 23.819], [8.891, 6.566, 19.69], [1.974, 4.156, 22.054], [0.238, 0.254, 20.208], [7.333, 2.65, 16.253], [8.976, 4.152, 22.05], [5.475, 2.687, 23.446], [8.976, 7.936, 23.444], [7.195, 0.333, 20.217], [0.225, 6.646, 23.816], [3.726, 0.025, 22.347], [1.969, 6.683, 21.859], [3.699, 5.838, 20.071], [0.226, 1.397, 23.818], [8.2, 9.995, 14.452], [7.096, 4.04, 17.752], [0.367, 9.539, 18.469], [1.976, 1.435, 21.864], [5.6, 0.346, 18.218], [9.017, 1.51, 19.638], [1.975, 2.689, 23.447], [7.402, 5.512, 16.155], [0.19, 5.453, 20.203], [2.066, 1.822, 19.818], [5.476, 4.155, 22.054], [5.476, 6.68, 21.861], [5.537, 1.789, 19.693], [-0.202, 1.198, 15.025], [9.455, 2.399, 17.781], [5.24, 2.897, 17.87], [7.226, 0.022, 22.345], [0.224, 5.274, 22.343], [8.78, 3.776, 14.333], [1.935, 0.41, 18.369], [7.225, 1.396, 23.815], [0.226, 0.024, 22.346], [5.62, 5.394, 18.273], [7.227, 5.271, 22.343], [8.978, 6.68, 21.861], [5.475, 7.937, 23.442], [1.976, 9.408, 22.055], [2.65, 6.216, 13.592], [5.064, 8.357, 18.764], [8.937, 4.989, 18.312], [1.392, 8.546, 14.026], [3.889, 4.843, 16.27], [8.949, -0.168, 18.417], [6.549, 7.419, 14.55], [3.641, -0.202, 16.664], [7.326, 2.775, 19.434], [3.266, 4.335, 14.335], [7.884, 6.583, 12.363], [6.816, 8.994, 16.608], [7.096, 5.22, 13.811], [3.752, 9.728, 18.394], [9.311, 2.68, 15.642], [7.816, 7.393, 16.154], [3.463, 2.225, 15.303], [3.181, 8.922, 9.848], [6.675, 9.237, 13.87], [5.291, 1.31, 16.055], [0.516, 9.735, 16.499], [2.53, 0.31, 11.634], [1.773, 1.369, 16.295], [8.461, 7.631, 17.951]]}, "notes_on_the_results": {"known_limit": "Where our DFT code holds a lanthanide's 4f shell in the core, it uses pslibrary's PAW files with an added f projector. That projector was set by agreement with VASP, so a repeat in VASP isn't wholly independent. "}, "run_times": ["melt and quench of 2 cells with the learned potential PET-MAD, 64 runs (168 atoms): 2,110 to 5,756 s each on 4 vCPUs (AMD EPYC, Intel Xeon).", "r²SCAN relaxation in our DFT code, 128 runs (168 atoms): 141 to 1,227 s each on 16 vCPUs (AMD EPYC, Intel Xeon).", "HSE06 single point in our DFT code, 4 runs (168 atoms): 643 to 1,823 s each on 16 vCPUs (AMD EPYC, Intel Xeon)."]}